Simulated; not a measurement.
{"formula": "La3Mg2In", "space_group": "P4/mmm", "property": "magnetic ground state among collinear orders", "method": {"name": "r²SCAN", "program": "dft", "known_error": "On metals with no moment on V to Ni or in an f shell in our tests, it told rightly whether a magnet has a net moment or is an antiferromagnet in 4 of 7, gave moments to 7 of 18 that have no magnetic order, and made weak magnets' moments several times too large. Its competing phases and elements may have used any of our builds. Put on one zero, their energies agreed within 0.13 meV per atom in nine of ten, but about one magnetic run in fifty ended in another state."}, "notes": ["The moments are spins alone, and a site's is that within a sphere whose radius is about 0.4 of its atom's shortest bond.", "A label such as La1 counts that element's sites, in the structure's order."], "caution": "Some of these results are doubtful; see the notes after them.", "structure": {"cell": {"a": 3.964, "c": 11.996}, "sites": [["La", "1a", 0, 0, 0], ["La", "2g", 0, 0, 0.3368], ["Mg", "2h", 0.5, 0.5, 0.1644], ["In", "1d", 0.5, 0.5, 0.5]], "relaxed_in": "r²SCAN", "starting_structure": "a calculated one from the Alexandria database"}, "values": {"magnetic_order": "ferromagnetic", "kind_of_order_is_decided_in_this_method": false, "net_moment_μB_per_formula_unit": 0.21, "magnetisation_T": 0.013, "site_moments_μB": {"La1": 0.07, "La2": [0.05, -0.05]}, "spin_polarisation_at_fermi_level_percent": -4, "list_of_orders": [{"order": "parallel spins", "energy_meV_per_magnetic_atom": -0.4}, {"order": "no moments", "energy_meV_per_magnetic_atom": 0.6}]}, "ground_state": {"method": "r²SCAN", "program": "dft", "energy_above_hull_meV_per_atom": 34}, "notes_on_the_results": {"notes": ["By their coarse meshes of k-points, the list's energies can be several meV off.", "The polarisation is averaged over about 0.1 eV, and is negative since it favours the minority spin.", "Another structure of this formula, one from Alexandria in space group Cmmm, lies 15 meV per atom below the crystal.", "The magnetic order is undecided, since the lowest states are too close to rank with confidence. The values are for one of them. DFT often gives a metal weak moments that the real one lacks, so this one's may not be real.", "No state is clearly lower than this one, of those found from eight collinear starts. The list's distances and energies, per La, are from rougher runs with fewer k-points, on the structure relaxed from parallel spins. With the full k-points, and relaxed only where that promised a gain, the best other state lies 0.5 meV per La higher. One rougher run, whose opposed spins are slight within the atomic spheres, ended level with parallel spins, and isn't counted among the other states."]}}